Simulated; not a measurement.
{"formula": "CuMnIn2Te4", "space_group": "I-42m", "property": "band gap", "method": {"name": "HSE06, without phonons or spin–orbit coupling", "program": "dft", "known_error": "In our tests HSE06 left no gap in two magnets that are measured to have one of about 1 eV or more."}, "notes": ["The calculation keeps the crystal's symmetry, so it could miss a gap that needs orbitals or charges to order, or atoms to pair.", "The remaining notes are on the crystal's structure and ground state.", "r²SCAN+rVV10 can give a metal moments that are too large, or that the real one lacks, and can choose the wrong order."], "values": {"band_gap_eV": 0.0}, "structure": {"cell": {"a": 6.385, "c": 12.555}, "sites": [["Cu", "2a", 0, 0, 0], ["Mn", "2b", 0, 0, 0.5], ["In", "4d", 0, 0.5, 0.25], ["Te", "8i", 0.2425, 0.2425, 0.109]], "relaxed_in": "r²SCAN+rVV10", "starting_structure": "a calculated one from the Alexandria database"}, "ground_state": {"method": "r²SCAN+rVV10", "program": "dft", "energy_above_hull_meV_per_atom": 104, "band_gap_eV": 0.0, "band_gap_with_spin_orbit_eV": 0.0, "magnetic_order": "ferromagnetic"}, "notes_on_the_results": {"notes": ["Neither spin has a gap at the Fermi level in HSE06."]}, "run_times": {"this_property": ["HSE06 single point with band energies, 2 runs (8 atoms, 75 k-points, bands at 8 k-points, spin-polarised): 5.9 to 6.6 min each on 16 vCPUs (AMD EPYC).", "PBEsol+U single point, 2 runs (8 atoms, 16 k-points, spin-polarised): 11 s each on 4 vCPUs (AMD EPYC).", "PBEsol+U search for the lowest filling of the orbitals (8 atoms, 16 k-points, spin-polarised, light settings): 7 s on 4 vCPUs (AMD EPYC).", "Together these used 3.4 vCPU-hours."]}}